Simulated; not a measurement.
{"formula": "BiGaHfO5", "space_group": "C2/c", "property": "spin–orbit splittings at the band edges", "method": {"name": "r²SCAN with spin–orbit coupling", "program": "dft", "known_error": "In our tests on 11 semiconductors with no atom heavier than tellurium, r²SCAN's split-off energies were typically 5% under the measured ones (in Carrier and Wei, arXiv:cond-mat/0403409), while its gaps are usually too narrow, and its spin splittings have had only one test against measurement (Sakano et al., arXiv:1205.3005)."}, "notes": ["The bands, and so the gap, were made self-consistent with spin–orbit coupling, with no atom moved.", "The crystal has an inversion, which with time reversal keeps every level twofold, so no band's spins are split.", "Coordinates of k are in the reciprocal axes of the conventional cell.", "The remaining notes are on the crystal's structure and ground state.", "With spin–orbit coupling a gap in r²SCAN is usually too narrow, so it needn't be nearer the real one than the gap without."], "values": {"r²SCAN_gap_without_the_coupling_eV": 2.39, "r²SCAN_gap_with_the_coupling_eV": 2.03, "valence_top_at": "Γ", "conduction_bottom_at": "near k = (0.22, 0, −0.25)", "valence_spin_splitting_meV": 0, "valence_spin_splitting_coefficient_α_eV_Å": 0, "conduction_spin_splitting_meV": 0, "conduction_spin_splitting_coefficient_α_eV_Å": 0}, "structure": {"cell": {"a": 6.813, "b": 9.294, "c": 7.462, "beta": 113.07}, "sites": [["Bi", "4e", 0, 0.3276, 0.25], ["Ga", "4e", 0, 0.678, 0.25], ["Hf", "4a", 0, 0, 0], ["O", "4e", 0, 0.0882, 0.25], ["O", "8f", 0.1156, 0.2067, 0.6142], ["O", "8f", 0.1847, 0.4446, 0.9284]], "relaxed_in": "r²SCAN", "starting_structure": "a calculated one from the Alexandria database"}, "ground_state": {"method": "r²SCAN", "program": "dft", "energy_above_hull_meV_per_atom": 80, "magnetic_order": "none"}, "notes_on_the_results": {"notes": ["Without the coupling, neither edge is a threefold level that lies clear of the other bands, so no split-off energy is given.", "The remaining notes are on the crystal's structure and ground state.", "Without spin–orbit coupling, a wide gap in r²SCAN of an oxide of Bi is typically within about 10% of the measured edge of absorption."]}, "run_times": {"this_property": ["r²SCAN+SOC single point with band energies (16 atoms, 45 k-points, with a search for the band edges over many further k-points): 29 s on 16 vCPUs (AMD EPYC)."]}}